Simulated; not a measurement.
{"series": "Core levels after adsorption of Mo(CO)6 on hydroxylated HfO₂", "what_changes": "its form and face", "about": "These values are gathered from the members' own records, and the series may have further members that aren't given here. A pair of members is compared in the methods that have both. The methods disagree on it if two put it in opposite orders, each by more than any stated margin, and it's otherwise too close to tell if one is within that margin. Signs are counted likewise. A percentage is null where the mean size is within the margin. Agreement between methods doesn't show that they're right.", "quantities": [{"quantity": "Mo 3d5/2 binding energy from the clean face's vacuum level, in eV", "methods_and_checks": ["Plane-wave PAW DFT in VASP 6.6.1, as the difference of total energies with and without a core hole, corrected on a surface for the hole's periodic images. Each functional takes the same structure, which r²SCAN+rVV10 in our DFT code relaxed, mostly from a learned potential's proposal. Each element's binding energies are tied to one measured line, so the functionals' agreement on their size shows little, and it's their changes between members that test them. The runs have a frozen core, and on our test molecules r²SCAN's 2p shifts of Al, Si, P and S were on average 6 to 7% larger than all-electron PySCF's, by up to 0.6 eV, and some metals' were off by as large a share or more. A small shift whose initial- and final-state parts nearly cancel can be off by a larger one. A member with unlike atoms of an element gives the sort that its note names. Unless the quantity names an element, that atom can be of another element from one member to the next, as the one that binds comes first. Outside metals each face has its own zero, its vacuum level, so a change of binding energy between faces includes that of their potentials, and spectra wouldn't show it as it stands. Members can differ in their site and coverage, and their own records have the known errors."], "members": [{"member": "hydroxylated monoclinic HfO₂(-111), with 2.3 terminal OH and 2.3 bridging OH per nm²", "note": "", "r²SCAN": 233.25, "HSE06": 233.31, "PBEsol": 233.13}, {"member": "amorphous HfO₂ with 6.7 OH per nm²", "note": "", "r²SCAN": 234.0, "HSE06": 234.02, "PBEsol": 233.87}], "agreement": {"margin": 0.1, "all methods": {"on_each_member's_sign": {"agree": 2, "disagree": 0}, "on_each_pair's_order": {"agree": 1, "disagree": 0}}, "HSE06 against r²SCAN": {"on_each_member's_sign": {"agree": 2, "disagree": 0}, "on_each_pair's_order": {"agree": 1, "disagree": 0}, "mean_difference": 0.04, "mean_absolute_difference_as_percent_of_the_mean_size": 0.0, "mean_absolute_difference_in_changes_between_members_as_percent_of_their_mean_size": 5.3}, "PBEsol against r²SCAN": {"on_each_member's_sign": {"agree": 2, "disagree": 0}, "on_each_pair's_order": {"agree": 1, "disagree": 0}, "mean_difference": -0.125, "mean_absolute_difference_as_percent_of_the_mean_size": 0.1, "mean_absolute_difference_in_changes_between_members_as_percent_of_their_mean_size": 1.3}}}, {"quantity": "shift from free Mo(CO)6's Mo bonded to 6 C, in eV", "methods_and_checks": ["Plane-wave PAW DFT in VASP 6.6.1, as the difference of total energies with and without a core hole, corrected on a surface for the hole's periodic images. Each functional takes the same structure, which r²SCAN+rVV10 in our DFT code relaxed, mostly from a learned potential's proposal. Each element's binding energies are tied to one measured line, so the functionals' agreement on their size shows little, and it's their changes between members that test them. The runs have a frozen core, and on our test molecules r²SCAN's 2p shifts of Al, Si, P and S were on average 6 to 7% larger than all-electron PySCF's, by up to 0.6 eV, and some metals' were off by as large a share or more. A small shift whose initial- and final-state parts nearly cancel can be off by a larger one. A member with unlike atoms of an element gives the sort that its note names. Unless the quantity names an element, that atom can be of another element from one member to the next, as the one that binds comes first. Outside metals each face has its own zero, its vacuum level, so a change of binding energy between faces includes that of their potentials, and spectra wouldn't show it as it stands. Members can differ in their site and coverage, and their own records have the known errors."], "members": [{"member": "hydroxylated monoclinic HfO₂(-111), with 2.3 terminal OH and 2.3 bridging OH per nm²", "note": "", "r²SCAN": -1.6, "HSE06": -1.53, "PBEsol": -1.66}, {"member": "amorphous HfO₂ with 6.7 OH per nm²", "note": "", "r²SCAN": -0.85, "HSE06": -0.82, "PBEsol": -0.93}], "agreement": {"margin": 0.1, "all methods": {"on_each_member's_sign": {"agree": 2, "disagree": 0}, "on_each_pair's_order": {"agree": 1, "disagree": 0}}, "HSE06 against r²SCAN": {"on_each_member's_sign": {"agree": 2, "disagree": 0}, "on_each_pair's_order": {"agree": 1, "disagree": 0}, "mean_difference": 0.05, "mean_absolute_difference_as_percent_of_the_mean_size": 4.1, "mean_absolute_difference_in_changes_between_members_as_percent_of_their_mean_size": 5.3}, "PBEsol against r²SCAN": {"on_each_member's_sign": {"agree": 2, "disagree": 0}, "on_each_pair's_order": {"agree": 1, "disagree": 0}, "mean_difference": -0.07, "mean_absolute_difference_as_percent_of_the_mean_size": 5.7, "mean_absolute_difference_in_changes_between_members_as_percent_of_their_mean_size": 2.7}}}, {"quantity": "O 1s binding energy from the clean face's vacuum level, in eV", "methods_and_checks": ["Plane-wave PAW DFT in VASP 6.6.1, as the difference of total energies with and without a core hole, corrected on a surface for the hole's periodic images. Each functional takes the same structure, which r²SCAN+rVV10 in our DFT code relaxed, mostly from a learned potential's proposal. Each element's binding energies are tied to one measured line, so the functionals' agreement on their size shows little, and it's their changes between members that test them. The runs have a frozen core, and on our test molecules r²SCAN's 2p shifts of Al, Si, P and S were on average 6 to 7% larger than all-electron PySCF's, by up to 0.6 eV, and some metals' were off by as large a share or more. A small shift whose initial- and final-state parts nearly cancel can be off by a larger one. A member with unlike atoms of an element gives the sort that its note names. Unless the quantity names an element, that atom can be of another element from one member to the next, as the one that binds comes first. Outside metals each face has its own zero, its vacuum level, so a change of binding energy between faces includes that of their potentials, and spectra wouldn't show it as it stands. Members can differ in their site and coverage, and their own records have the known errors."], "members": [{"member": "hydroxylated monoclinic HfO₂(-111), with 2.3 terminal OH and 2.3 bridging OH per nm²", "note": "", "r²SCAN": 537.64, "HSE06": 537.62, "PBEsol": 537.64}, {"member": "amorphous HfO₂ with 6.7 OH per nm²", "note": "", "r²SCAN": 538.79, "HSE06": 538.8, "PBEsol": 538.71}], "agreement": {"margin": 0.1, "all methods": {"on_each_member's_sign": {"agree": 2, "disagree": 0}, "on_each_pair's_order": {"agree": 1, "disagree": 0}}, "HSE06 against r²SCAN": {"on_each_member's_sign": {"agree": 2, "disagree": 0}, "on_each_pair's_order": {"agree": 1, "disagree": 0}, "mean_difference": -0.005, "mean_absolute_difference_as_percent_of_the_mean_size": 0.0, "mean_absolute_difference_in_changes_between_members_as_percent_of_their_mean_size": 2.6}, "PBEsol against r²SCAN": {"on_each_member's_sign": {"agree": 2, "disagree": 0}, "on_each_pair's_order": {"agree": 1, "disagree": 0}, "mean_difference": -0.04, "mean_absolute_difference_as_percent_of_the_mean_size": 0.0, "mean_absolute_difference_in_changes_between_members_as_percent_of_their_mean_size": 7.0}}}, {"quantity": "shift from free Mo(CO)6's O bonded to C, in eV", "methods_and_checks": ["Plane-wave PAW DFT in VASP 6.6.1, as the difference of total energies with and without a core hole, corrected on a surface for the hole's periodic images. Each functional takes the same structure, which r²SCAN+rVV10 in our DFT code relaxed, mostly from a learned potential's proposal. Each element's binding energies are tied to one measured line, so the functionals' agreement on their size shows little, and it's their changes between members that test them. The runs have a frozen core, and on our test molecules r²SCAN's 2p shifts of Al, Si, P and S were on average 6 to 7% larger than all-electron PySCF's, by up to 0.6 eV, and some metals' were off by as large a share or more. A small shift whose initial- and final-state parts nearly cancel can be off by a larger one. A member with unlike atoms of an element gives the sort that its note names. Unless the quantity names an element, that atom can be of another element from one member to the next, as the one that binds comes first. Outside metals each face has its own zero, its vacuum level, so a change of binding energy between faces includes that of their potentials, and spectra wouldn't show it as it stands. Members can differ in their site and coverage, and their own records have the known errors."], "members": [{"member": "hydroxylated monoclinic HfO₂(-111), with 2.3 terminal OH and 2.3 bridging OH per nm²", "note": "", "r²SCAN": -2.15, "HSE06": -2.18, "PBEsol": -2.16}, {"member": "amorphous HfO₂ with 6.7 OH per nm²", "note": "", "r²SCAN": -1.0, "HSE06": -1.0, "PBEsol": -1.09}], "agreement": {"margin": 0.1, "all methods": {"on_each_member's_sign": {"agree": 2, "disagree": 0}, "on_each_pair's_order": {"agree": 1, "disagree": 0}}, "HSE06 against r²SCAN": {"on_each_member's_sign": {"agree": 2, "disagree": 0}, "on_each_pair's_order": {"agree": 1, "disagree": 0}, "mean_difference": -0.015, "mean_absolute_difference_as_percent_of_the_mean_size": 1.0, "mean_absolute_difference_in_changes_between_members_as_percent_of_their_mean_size": 2.6}, "PBEsol against r²SCAN": {"on_each_member's_sign": {"agree": 2, "disagree": 0}, "on_each_pair's_order": {"agree": 1, "disagree": 0}, "mean_difference": -0.05, "mean_absolute_difference_as_percent_of_the_mean_size": 3.2, "mean_absolute_difference_in_changes_between_members_as_percent_of_their_mean_size": 7.0}}}, {"quantity": "C 1s binding energy from the clean face's vacuum level, in eV", "methods_and_checks": ["Plane-wave PAW DFT in VASP 6.6.1, as the difference of total energies with and without a core hole, corrected on a surface for the hole's periodic images. Each functional takes the same structure, which r²SCAN+rVV10 in our DFT code relaxed, mostly from a learned potential's proposal. Each element's binding energies are tied to one measured line, so the functionals' agreement on their size shows little, and it's their changes between members that test them. The runs have a frozen core, and on our test molecules r²SCAN's 2p shifts of Al, Si, P and S were on average 6 to 7% larger than all-electron PySCF's, by up to 0.6 eV, and some metals' were off by as large a share or more. A small shift whose initial- and final-state parts nearly cancel can be off by a larger one. A member with unlike atoms of an element gives the sort that its note names. Unless the quantity names an element, that atom can be of another element from one member to the next, as the one that binds comes first. Outside metals each face has its own zero, its vacuum level, so a change of binding energy between faces includes that of their potentials, and spectra wouldn't show it as it stands. Members can differ in their site and coverage, and their own records have the known errors."], "members": [{"member": "hydroxylated monoclinic HfO₂(-111), with 2.3 terminal OH and 2.3 bridging OH per nm²", "note": "Its energy was slow to settle, probably as electrons drifted into a level that the hole pulls down, so every functional's value may include some or all of that transfer.", "r²SCAN": 292.17, "HSE06": 292.47, "PBEsol": 292.16}, {"member": "amorphous HfO₂ with 6.7 OH per nm²", "note": "Its energy was slow to settle, probably as electrons drifted into a level that the hole pulls down, so every functional's value may include some or all of that transfer. Its values, but for PBEsol's, are from a second start, which stops sooner, with less transfer of electrons, and where a transfer is real the first may be the better.", "HSE06": 292.95, "PBEsol": 292.48}]}, {"quantity": "shift from free Mo(CO)6's C bonded to O and Mo, in eV", "methods_and_checks": ["Plane-wave PAW DFT in VASP 6.6.1, as the difference of total energies with and without a core hole, corrected on a surface for the hole's periodic images. Each functional takes the same structure, which r²SCAN+rVV10 in our DFT code relaxed, mostly from a learned potential's proposal. Each element's binding energies are tied to one measured line, so the functionals' agreement on their size shows little, and it's their changes between members that test them. The runs have a frozen core, and on our test molecules r²SCAN's 2p shifts of Al, Si, P and S were on average 6 to 7% larger than all-electron PySCF's, by up to 0.6 eV, and some metals' were off by as large a share or more. A small shift whose initial- and final-state parts nearly cancel can be off by a larger one. A member with unlike atoms of an element gives the sort that its note names. Unless the quantity names an element, that atom can be of another element from one member to the next, as the one that binds comes first. Outside metals each face has its own zero, its vacuum level, so a change of binding energy between faces includes that of their potentials, and spectra wouldn't show it as it stands. Members can differ in their site and coverage, and their own records have the known errors."], "members": [{"member": "hydroxylated monoclinic HfO₂(-111), with 2.3 terminal OH and 2.3 bridging OH per nm²", "note": "Its energy was slow to settle, probably as electrons drifted into a level that the hole pulls down, so every functional's value may include some or all of that transfer.", "r²SCAN": -1.23, "HSE06": -1.29, "PBEsol": -1.24}, {"member": "amorphous HfO₂ with 6.7 OH per nm²", "note": "Its energy was slow to settle, probably as electrons drifted into a level that the hole pulls down, so every functional's value may include some or all of that transfer. Its values, but for PBEsol's, are from a second start, which stops sooner, with less transfer of electrons, and where a transfer is real the first may be the better.", "HSE06": -0.81, "PBEsol": -0.92}]}]}